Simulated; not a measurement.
{"formula": "ZrOTe", "space_group": "P4/nmm", "property": "point defect", "of": {"defect": "interstitial Te"}, "method": {"name": "DD-RSH-CAM supercell at one k-point, with the atoms held where r²SCAN+rVV10 left them after a search in PBEsol, and corrected for its size", "program": "VASP 6.6.1, with our DFT code for the band gap and the permittivities, and pydefect 0.10.1 for the correction"}, "notes": ["Charges from +2 to −2 were calculated, in a supercell of 48 atoms whose images lie 10.3 Å apart. There, at one mean-value k-point, away from Γ, VASP relaxed 21 defect structures with PBEsol, and then, with r²SCAN+rVV10, the best at each charge that the defect held. A relaxation stops, often at its first step in the second functional, once it is predicted to gain under 4 meV more in the first or 8 meV in the second, and that gain is counted. One that runs out of steps may have up to 50 meV left. The size correction (after Kumagai and Oba) uses a static permittivity of 11 to 24 by axis.", "Only its likeliest places were calculated, so a lower one may have been missed. Only the nearest neighbours are listed, so longer bonds may be left out.", "A shallow level's depth isn't the hybrid's own, since the model takes its mass and permittivity from the study in r²SCAN.", "The remaining notes are on the crystal's structure and ground state.", "With spin–orbit coupling a gap in r²SCAN+rVV10 is usually too narrow, so it needn't be nearer the real one than the gap without."], "caution": "Some of these results are doubtful; see the notes after them.", "values": {"host_band_gap_eV": 1.3, "stable_charges": [2, 1, 0], "transition_levels": [{"charges": "+2/+1", "above_valence_band_eV": 1.13, "below_conduction_band_eV": 0.17, "kind": "shallow donor"}, {"charges": "+1/0", "above_valence_band_eV": 1.26, "below_conduction_band_eV": 0.04, "kind": "shallow donor"}]}, "structure": {"origin_choice": 2, "cell": {"a": 3.646, "c": 8.987}, "sites": [["Zr", "2c", 0.25, 0.25, 0.1334], ["O", "2a", 0.75, 0.25, 0], ["Te", "2c", 0.25, 0.25, 0.6818]], "relaxed_in": "r²SCAN+rVV10", "starting_structure": "a calculated one from the Alexandria database"}, "ground_state": {"method": "r²SCAN+rVV10", "program": "our DFT code", "energy_above_hull_meV_per_atom": 21, "magnetic_order": "none"}, "notes_on_the_results": {"notes": ["VASP then ran DD-RSH-CAM on three of the defect's structures and on the perfect cell, with the atoms held. Those are the states that were stable in r²SCAN or might become so, and the hybrid hasn't tested any other charge. The valence-band top is the perfect cell's highest level, moved by r²SCAN's step from its k-point to the true top, and the gap of 1.3 eV is DD-RSH-CAM's by our DFT code. These values leave out spin–orbit coupling, which narrows the ground state's gap by 0.23 eV. DD-RSH-CAM's share of exact exchange falls from 100% at short range to 9% at long range, which is the inverse of the crystal's electronic permittivity, and is half way between at 0.4 Å. Where a band edge is made of d levels whose shell isn't full, DD-RSH-CAM's gap can be far too wide: by 1 to 3 eV in the monoxides from MnO to NiO (Liu et al., 2020, J. Phys.: Condens. Matter 32, 015502). In our tests it is 0.7 eV too wide in TiO₂, whose shell is empty, and in LiCoO₂, whose cobalt has no moment, it is 6.5 eV where HSE06 gives 4.2.", "As the Fermi level rises through the gap, the defect's charge goes from +2 to +1, then 0. (+2/+1) is shallow: no deeper state of its electron was found, and a hydrogen-like model with a calculated band mass of 1.1 free-electron masses binds it by roughly 0.17 eV. (+1/0) is shallow: no deeper state of its electron was found, and a hydrogen-like model with a calculated band mass of 1.1 free-electron masses binds it by roughly 0.042 eV. No negative state was found to be stable in the gap.", "Counting from the valence-band top, the study from r²SCAN+rVV10's energies, in HSE06's gap of 1.3 eV, has (+2/+1) shallow, about 0.17 eV from the conduction-band bottom by a hydrogen-like model; (+1/0) shallow, about 0.042 eV from the conduction-band bottom by a hydrogen-like model.", "At a charge of +2, it has 4 Te at 2.87 to 3.42 Å, 2 Zr at 2.91 Å and 1 O at 3.29 Å, and one Te atom has moved 1.3 Å away from it.", "In DD-RSH-CAM some of the charge is in a band at a charge of +1, so that state is left out.", "At a charge of +2 and 0 at least one starting structure didn't settle, or rearranged the whole cell, and is left out.", "These further numbers aren't settled. A state at a charge of +1 isn't counted, since some of the charge is in a band. If it is counted, then by DD-RSH-CAM's own states, at +2, +1 and 0, (+2/+1) lies 0.10 eV below the conduction-band bottom. The energy of so spread an electron depends on the cell. At its one k-point, the perfect crystal's lowest empty level lies 0.17 eV above the conduction-band bottom, and the electron gains up to 0.18 eV by exchange with itself.", "The remaining notes are on the crystal's structure and ground state.", "At its size, the gap in r²SCAN+rVV10 is typically 20 to 40% too narrow, by our tests, and can be under half the real one."], "on_the_method": {"known_error": "This sort of defect wasn't checked systematically, but donors' levels deeper than 0.1 eV were 0.4 eV from measured ones on average, and anion vacancies' 0.2 eV."}}, "run_times": {"this_property": ["Our DFT code, r²SCAN DFPT permittivity and Born charges with their ground state (6 atoms, 196 k-points, 1,176-point k-mesh for the density and further k-points of its own for the field's response): 55 s on 4 vCPUs (AMD EPYC 9R45).", "Our DFT code, RPA@r²SCAN dielectric matrix at one q-point with its ground state (6 atoms, 9 k-points, 1,072 empty bands, 150 eV screening cutoff): 18 s on 16 vCPUs (Intel Xeon).", "Our DFT code, DD-RSH-CAM single point (6 atoms, 128 k-points): 22 s on 16 vCPUs (Intel Xeon).", "Our DFT code, DD-RSH-CAM's screened stand-in single point with band energies (6 atoms, 128 k-points, bands at 2 k-points): 42 s on 16 vCPUs (Intel Xeon).", "Our DFT code, r²SCAN single point, 2 runs (6 atoms): 6 s (100 k-points) and 6 s (294 k-points) on 4 vCPUs (AMD EPYC).", "Our DFT code, r²SCAN single point with band energies, 2 runs (6 atoms, 196 k-points): 7 s (bands at 17 k-points) and 11 s (bands at 123 k-points) on 4 vCPUs (AMD EPYC).", "Our DFT code, HSE06 single point with band energies (6 atoms, 128 k-points, bands at 2 k-points): 37 s on 16 vCPUs (Intel Xeon).", "Our DFT code, r²SCAN single point with band energies (6 atoms, 144 k-points, bands at 4 k-points): 7 s on 4 vCPUs (Intel Xeon).", "Our DFT code, r²SCAN DFPT Γ-point phonons, permittivity and Born charges with their ground state (6 atoms, 196 k-points, 1,176-point k-mesh for the density and further k-points of its own for the field's response): 56 s on 16 vCPUs (Intel Xeon).", "pydefect, finite-size charge corrections, 17 runs: 2 to 3 s each on 4 vCPUs, summing to 39 s.", "Its runs, timed or not, include those on the perfect crystal, and the semilocal search for the defect's structures."]}}